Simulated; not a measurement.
{"formula": "Bi2(SeO3)3", "space_group": "P2_1/c", "property": "point defect", "of": {"defect": "O vacancy", "site": ["O", "4e", 0.057, 0.0506, 0.4326]}, "method": {"name": "r²SCAN supercell at one k-point, searched from several starting structures in PBEsol, corrected for its size, and set against HSE06's band edges", "program": "VASP 6.6.1, with our DFT code for the band edges and the permittivity, and pydefect 0.10.1 for the correction", "known_error": "Seven anion vacancies' levels were 0.6 eV from measured ones on average; formation energies were 0.5 eV off for Schottky and Frenkel pairs, nearly all in halides, and a like calculation of neutral oxygen vacancies was 0.8 eV off."}, "notes": ["Charges from +2 to 0 were calculated, in a supercell of 112 atoms whose images lie 9.5 Å apart. There, at one mean-value k-point, away from Γ, VASP relaxed seven defect structures with PBEsol, and then, with r²SCAN, the best at each charge that the defect held. A relaxation stops, often at its first step in the second functional, once it is predicted to gain under 4 meV more in the first or 8 meV in the second, and that gain is counted. One that runs out of steps may have up to 50 meV left. The size correction (after Kumagai and Oba) uses a static permittivity of 15 to 26 by axis. Of three sites it is on the one that is lowest at a charge of +2, by 0.07 and 0.67 eV in PBEsol. Its other charges were started only there, and on another site its levels may differ. Of the nine sites that O has, only three were calculated.", "In such a compound of Bi, HSE06's gap may be too wide as well as too narrow, and the levels' depths err with it. The edges' error also passes into the formation energies of charged states, and of those with a shallow or localised carrier.", "The remaining notes are on the crystal's structure and ground state.", "With spin–orbit coupling a gap in r²SCAN is usually too narrow, so it needn't be nearer the real one than the gap without."], "caution": "Some of these results are doubtful; see the notes after them.", "values": {"host_band_gap_eV": 4.78, "stable_charges": [2, 1, 0], "further_charges_may_be_stable": true, "transition_levels": [{"charges": "+2/+1", "above_valence_band_eV": 1.34, "below_conduction_band_eV": 3.44}, {"charges": "+1/0", "above_valence_band_eV": 2.18, "below_conduction_band_eV": 2.6}], "formation_energy_with_fermi_level_at_valence_band_top_eV": {"+2": -2.45, "+1": -1.11, "0": 1.07}, "formation_energy_with_fermi_level_in_mid_gap_eV": 1.07, "growth_for_these_energies": {"favours_the_defect": "most", "chemical_potentials_from_elements_at_0_K_eV": {"O": -1.28}, "in_equilibrium_with": ["elemental Se", "solid Bi₂O₂(SeO₃) from the Materials Project"]}, "opposite_growth": {"chemical_potentials_from_elements_at_0_K_eV": {"O": -1.1}, "in_equilibrium_with": ["O₂ gas at 1000 K and 1 bar"], "adds_to_formation_energy_eV": 0.18}, "unpaired_electrons": {"+2": 0, "+1": 1, "0": 0}, "capture_of_a_carrier": {"charge_before": 1, "captures": "electron", "zero_phonon_line_eV": 2.6, "relaxation_energy_eV": 1.12, "mean_phonon_energy_meV": 55, "huang_rhys_factor": null, "classical_barrier_to_nonradiative_capture_eV": 0.49, "emission_peak_if_radiative_eV": 1.48, "emission_width_at_300_K_eV": 0.66}}, "structure": {"cell": {"a": 13.543, "b": 4.735, "c": 15.402, "beta": 117.67}, "sites": [["Bi", "4e", 0.1534, 0.1377, 0.3439], ["Bi", "4e", 0.3313, 0.1332, 0.6887], ["Se", "4e", 0.0682, 0.7165, 0.1234], ["Se", "4e", 0.3293, 0.6224, 0.5185], ["Se", "4e", 0.4286, 0.5934, 0.8673], ["O", "4e", 0.0452, 0.6505, 0.7181], ["O", "4e", 0.057, 0.0506, 0.4326], ["O", "4e", 0.1567, 0.0551, 0.6827], ["O", "4e", 0.2131, 0.7039, 0.4109], ["O", "4e", 0.288, 0.6789, 0.6061], ["O", "4e", 0.2976, 0.0359, 0.293], ["O", "4e", 0.3179, 0.2377, 0.0102], ["O", "4e", 0.4127, 0.5573, 0.3395], ["O", "4e", 0.4892, 0.0337, 0.3003]], "relaxed_in": "r²SCAN", "starting_structure": "a measured one from the Crystallography Open Database"}, "ground_state": {"method": "r²SCAN", "program": "our DFT code", "energy_above_hull_meV_per_atom": 0, "magnetic_order": "none"}, "notes_on_the_results": {"notes": ["Aligned by the mean electrostatic potential, HSE06's valence-band top lies 0.52 eV below r²SCAN's, and its conduction-band bottom 0.30 eV above r²SCAN's, whose gap is 3.96 eV with the supercell's settings. These values leave out spin–orbit coupling, which narrows the ground state's gap by 0.72 eV. Unless it is said below, a deep level stays put while those edges move, so its depth changes by that edge's shift.", "At a charge of +2, its nearest Se (at first 1.70 Å away) moves about 0.35 Å outwards. At a charge of +1, with one unpaired electron and 75% of the atoms' spin on one Se and one O, its nearest Se (at first 1.70 Å away) moves about 0.15 Å outwards. At a charge of 0, its nearest Se (at first 1.70 Å away) moves about 0.2 Å inwards.", "At a charge of +1 the defect can capture an electron from the conduction-band bottom, which frees 2.60 eV. The atoms then move, by 6.1 amu^½ Å in mass-weighted distance, and give 1.12 eV to phonons, so the emission peaks at 1.48 eV. Of that relaxation, 0.27 eV is the correction for the cell's size, mostly for the ions' polarisation beyond it. The motion and its forces are only those within the cell. By the forces that set off that motion, the phonons' mean energy is 55 meV, and so the Huang–Rhys factor is 20. That makes the band 0.58 eV wide at half its height in the cold, and 0.66 eV at 300 K. The two states' parabolas cross 0.49 eV up, which is the classical barrier to capture without light. Any error in HSE06's gap passes into these energies. Stiff modes rule the phonons' mean energy, and far softer ones the atoms' motion, so that Huang–Rhys factor can't be trusted. The electron is taken from its band's edge, though by this method it first traps itself in this crystal, by 1.30 eV, which would lower the zero-phonon line by as much. In our tests in GaN, this method's emission peaks were 0.15 to 0.9 eV too low.", "No run was made at a negative charge, since the search stops where PBEsol shows no level of the defect's own for more electrons, so such a state isn't ruled out.", "O₂ is taken as no richer than at 1000 K and 1 bar, and all else is at 0 K. With the Fermi level less than 1.23 eV above the valence-band top its energy is below zero, so it would form until it had pushed the Fermi level back.", "The remaining notes are on the crystal's structure and ground state.", "The ground state's band edges weren't searched for again with spin–orbit coupling, so its gap with that may be too wide.", "Without spin–orbit coupling, a wide gap in r²SCAN of an oxide of Bi is typically within about 10% of the measured edge of absorption."]}, "run_times": {"this_property": ["Our DFT code, HSE06 single point with band energies (56 atoms, 8 k-points, bands at 5 k-points): 7.0 min on 32 vCPUs (AMD EPYC).", "Our DFT code, r²SCAN single point with band energies (56 atoms, 30 k-points, bands at 4 k-points): 17 s on 16 vCPUs (AMD EPYC).", "Our DFT code, r²SCAN DFPT Γ-point phonons, permittivity and Born charges with their ground state (56 atoms, 15 k-points, further k-points of its own for the field's response): 7.0 min on 16 vCPUs (AMD EPYC).", "pydefect, finite-size charge corrections, 9 runs: 3 to 4 s each on 4 vCPUs, summing to 29 s.", "Its runs, timed or not, include those on the perfect crystal, and any on an element, but not those behind its hull of competing phases."]}}